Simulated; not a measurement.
{"formula": "Ag2HfF6", "space_group": "P-62m", "property": "point defect", "of": {"defect": "interstitial H"}, "method": {"name": "r²SCAN supercell at one k-point, searched from several starting structures in PBEsol, relaxed in VASP, given its energies by single points in our DFT code, corrected for its size, and set against HSE06's band edges", "program": "VASP 6.6.1 for the supercells' structures, with our DFT code for their energies, our DFT code for the band edges and the permittivity, and pydefect 0.10.1 for the correction", "known_error": "Hydrogen's levels were 0.07 eV from measured ones on average in eight semiconductors, though in wide gaps it came out deep where a shallow state is also seen; formation energies were 0.5 eV off for Schottky and Frenkel pairs, nearly all in halides, and a like calculation of neutral oxygen vacancies was 0.8 eV off. All those tests but the oxygen vacancies' had VASP's energies for the supercells, and not our DFT code's. The cells weren't relaxed again in our DFT code, which would usually change the energies only slightly. A capture's relaxation and emission peak are more sensitive to that."}, "notes": ["Charges from +1 to −1 were calculated, in a supercell of 81 atoms whose images lie 10.2 Å apart. There, at one mean-value k-point, away from Γ, VASP relaxed 13 defect structures with PBEsol, and then, with r²SCAN, the best at each charge that the defect held. A relaxation stops, often at its first step in the second functional, once it is predicted to gain under 4 meV more in the first or 8 meV in the second, and that gain is counted. One that runs out of steps may have up to 50 meV left. The size correction (after Kumagai and Oba) uses a static permittivity of 7.4 to 13.4 by axis.", "Only its likeliest places were calculated, so a lower one may have been missed. Only the nearest neighbours are listed, so longer bonds may be left out. HSE06 often makes so wide a gap too narrow, by a few tenths of an eV or, in the widest, by over 2 eV, so levels may lie further from one edge or both than is given, and one just inside the true gap may be missed. The edges' error also passes into the formation energies of charged states, and of those with a shallow or localised carrier.", "The remaining notes are on the crystal's structure and ground state.", "r²SCAN puts Cu's and Ag's filled d levels too high, so such a compound's gap is typically 1 to 2 eV too narrow, and can close.", "With spin–orbit coupling a gap in r²SCAN is usually too narrow, so it needn't be nearer the real one than the gap without."], "caution": "The crystal's structure or ground state is in some doubt; see the notes after the results.", "structure": {"cell": {"a": 6.143, "c": 3.411}, "sites": [["Ag", "2c", "1/3", "2/3", 0], ["Hf", "1b", 0, 0, 0.5], ["F", "3f", 0.2279, 0, 0], ["F", "3g", 0.664, 0, 0.5]], "relaxed_in": "r²SCAN", "starting_structure": "a calculated one, made by putting other elements into a structure from the Materials Project or the Crystallography Open Database and relaxing it with the learned potential PET-OMat"}, "values": {"host_band_gap_eV": 4.57, "stable_charges": [1, -1], "transition_levels": [{"charges": "+1/-1", "above_valence_band_eV": 3.47, "below_conduction_band_eV": 1.1}], "formation_energy_with_fermi_level_at_valence_band_top_eV": {"+1": -0.72, "0": 3.06, "-1": 6.22}, "formation_energy_with_fermi_level_in_mid_gap_eV": 1.56, "growth_for_these_energies": {"favours_the_defect": "most", "chemical_potentials_from_elements_at_0_K_eV": {"H": -1.45}, "in_equilibrium_with": ["the phases into which the crystal would decompose, in its place", "solid AgF from our own calculations", "solid Ag₅F₄ from our own calculations", "solid AgHF₂ (structure by analogy)"]}, "capture_of_a_carrier": {"charge_before": -1, "captures": "hole", "zero_phonon_line_eV": 3.16, "relaxation_energy_eV": 1.13, "mean_phonon_energy_meV": 31, "huang_rhys_factor": null, "classical_barrier_to_nonradiative_capture_eV": null, "emission_peak_if_radiative_eV": 2.03, "emission_width_at_300_K_eV": 0.6}}, "ground_state": {"method": "r²SCAN", "program": "our DFT code", "energy_above_hull_meV_per_atom": 15, "magnetic_order": "none"}, "notes_on_the_results": {"notes": ["Aligned by the mean electrostatic potential, HSE06's valence-band top lies 1.08 eV below r²SCAN's, and its conduction-band bottom 0.55 eV above r²SCAN's, whose gap is 2.93 eV with the supercell's settings. These values leave out spin–orbit coupling, which narrows the ground state's gap by 0.21 eV. Unless it is said below, a deep level stays put while those edges move, so its depth changes by that edge's shift.", "The formation energies and levels are from single points in our DFT code with r²SCAN, at the same k-point, on the structures that VASP relaxed: the perfect cell's and the defect's at charges of +1, 0 and −1. The elements' energies are our DFT code's too, as the chemical potentials are. The structures, the spins, the orbitals that decide which states count and the relaxation that follows a capture are VASP's. So are r²SCAN's own gap and band edges above, and the energy by which the perfect crystal traps a carrier, which therefore compares only roughly with the energies here.", "The level (+1/−1) takes more than one electron at once (negative U), and there the charge 0 lies 0.32 eV higher.", "At a charge of +1, it has 1 F at 1.00 Å. At a charge of −1, it has 2 Ag at 1.72 Å, and one F atom has moved 0.8 Å away from it.", "These energies put the crystal 7 meV per atom above its competing phases of other formulas, which is within the functional's error, so it is taken as level with them, which narrows the chemical potentials' range or fixes them. From H₂ gas at 1000 K and 1 bar, whatever else that would form, H⁺ costs −1.46 eV with the Fermi level at the valence-band top.", "At a charge of −1 the defect can capture a hole from the valence-band top, which frees 3.16 eV. The atoms then move, by 6.6 amu^½ Å in mass-weighted distance, and give 1.13 eV to phonons, so the emission peaks at 2.03 eV. Of that relaxation, 0.43 eV is the correction for the cell's size, mostly for the ions' polarisation beyond it. The motion and its forces are only those within the cell. By the forces that set off that motion, the phonons' mean energy is 31 meV. That makes the band 0.44 eV wide at half its height in the cold, and 0.60 eV at 300 K. The classical barrier to capture and the Huang–Rhys factor are too sensitive to the small forces that were left on the initial structure to be given. Any error in HSE06's gap passes into these energies. This capture is at the level (0/−1), 3.16 eV above the valence-band top and 1.41 eV below the conduction-band bottom. That isn't among the levels above, since the state at a charge of 0 misses being stable by 0.32 eV where it comes nearest. In that state, with one unpaired electron and 80% of the atoms' spin on two Ag and one H, it has 2 Ag at 1.72 Å. Stiff modes rule the phonons' mean energy, so a Huang–Rhys factor made from it would be a lower bound. The hole is taken from its band's edge, though by this method it first traps itself in this crystal, by 1.34 eV, which would lower the zero-phonon line by as much. In our tests in GaN, this method's emission peaks were 0.15 to 0.9 eV too low.", "F₂ and H₂ are taken as no richer than at 1000 K and 1 bar, and all else is at 0 K. Steam and hydrogen's other gaseous compounds are counted only as solids at 0 K, so in a crystal that hydrogen reduces easily the true formation energy is higher. With the Fermi level less than 0.72 eV above the valence-band top its energy is below zero, so it would form until it had pushed the Fermi level back.", "The remaining notes are on the crystal's structure and ground state.", "The crystal lies 15 meV per atom above another structure of this formula, one built by analogy with a form of K₂HfF₆, in space group C2/c."]}, "run_times": {"this_property": ["Our DFT code, r²SCAN single point (9 atoms, 112 k-points): 7 s on 4 vCPUs (Intel Xeon 6975P-C).", "Our DFT code, HSE06 single point with band energies (9 atoms, 54 k-points, bands at 1 k-point): 14 s on 16 vCPUs (AMD EPYC).", "Our DFT code, r²SCAN single point with band energies (9 atoms, 225 k-points, bands at 4 k-points): 7 s on 4 vCPUs (Intel Xeon 6975P-C).", "Our DFT code, r²SCAN DFPT Γ-point phonons, permittivity and Born charges with their ground state (9 atoms, 112 k-points, further k-points of its own for the field's response): 44 s on 4 vCPUs (AMD EPYC).", "pydefect, finite-size charge corrections, 14 runs: 2 to 3 s each on 4 vCPUs (AMD EPYC), summing to 34 s.", "Our DFT code, r²SCAN single point, 4 runs (1 k-point): from 83 s (82 atoms, charged cell) to 2.2 min (82 atoms, spin-polarised) on 4 vCPUs (Intel Xeon), summing to 7.0 min.", "Its runs, timed or not, include those on the perfect crystal, and any on an element, but not those behind its hull of competing phases."]}}